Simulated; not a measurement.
{"formula": "InTaSe2", "space_group": "P-6m2", "property": "phonon spectrum", "method": {"name": "harmonic phonons by finite displacements in r²SCAN", "program": "Our DFT code for the forces and phonopy 4.13 for the interpolation, with our own scripts for the force constants and sums", "known_error": "In our tests of r²SCAN, 11 of 136 crystals with a measured structure had an imaginary mode, and in 7 crystals whose lowest mode was at 20i to 73i cm⁻¹, VASP's lay within 9 cm⁻¹ of it."}, "notes": ["The force constants are from frozen waves at 8 distinct wavevectors, on a superlattice that is at least 11 Å across. The softest waves were calculated again with more k-points.", "The electrons are smeared by 0.15 eV, which weakens any anomaly that comes from the Fermi surface.", "The zone's boundary is listed only where a wave doubles the cell.", "The k-points can move a metal's low modes far: in our tests a denser mesh raised one by half in one metal, and made a large imaginary one real in another.", "The dispersion's lines are in the reciprocal axes of the conventional cell, and run from Γ up to the wave that doubles the primitive cell. A point with * is interpolated, which is least sure for the lowest branches, and can make a real mode imaginary.", "A negative frequency is an imaginary one.", "The values leave out spin–orbit coupling."], "structure": {"cell": {"a": 3.435, "c": 9.345}, "sites": [["In", "1a", 0, 0, 0], ["Ta", "1d", "1/3", "2/3", 0.5], ["Se", "2g", 0, 0, 0.3225]], "relaxed_in": "r²SCAN", "starting_structure": "a calculated one from the Materials Project"}, "values": {"has_imaginary_modes": null, "highest_frequency_cm-1": 283, "optical_frequencies_at_gamma_cm-1": [16, 16, 75, 153, 153, 224, 224, 236, 283], "frequencies_at_zone_boundary_cm-1": {"L": [-3, 15, 76, 83, 93, 112, 180, 195, 201, 216, 236, 239], "A": [13, 13, 14, 14, 47, 64, 153, 153, 225, 225, 232, 278], "M": [14, 51, 65, 77, 93, 109, 180, 193, 198, 217, 236, 246]}, "dispersion_cm-1": {"(ζ, 0, 0)": {"ζ = 0": [0, 0, 0, 16, 16, 75, 153, 153, 224, 224, 236, 283], "ζ = 1/8*": [15, 22, 28, 39, 55, 73, 158, 167, 212, 221, 241, 273], "ζ = 1/4*": [17, 51, 52, 69, 75, 84, 168, 192, 200, 211, 245, 250], "ζ = 3/8*": [16, 64, 69, 70, 87, 95, 177, 200, 202, 209, 235, 246], "ζ = 1/2": [14, 51, 65, 77, 93, 109, 180, 193, 198, 217, 236, 246]}, "(ζ, ζ, 0)": {"ζ = 0": [0, 0, 0, 16, 16, 75, 153, 153, 224, 224, 236, 283], "ζ = 1/6": [28, 53, 58, 77, 78, 94, 175, 196, 197, 211, 241, 245], "ζ = 1/4*": [40, 65, 66, 88, 103, 113, 187, 198, 199, 214, 223, 246], "ζ = 1/3": [46, 66, 68, 102, 113, 118, 184, 201, 205, 215, 216, 246], "ζ = 1/2": [14, 51, 65, 77, 93, 109, 180, 193, 198, 217, 236, 246]}, "(0, 0, ζ)": {"ζ = 0": [0, 0, 0, 16, 16, 75, 153, 153, 224, 224, 236, 283], "ζ = 1/8*": [4, 4, 15, 15, 15, 74, 153, 153, 225, 225, 235, 282], "ζ = 1/4*": [8, 8, 15, 15, 29, 72, 153, 153, 225, 225, 234, 280], "ζ = 3/8*": [11, 11, 15, 15, 41, 67, 153, 153, 225, 225, 232, 278], "ζ = 1/2": [13, 13, 14, 14, 47, 64, 153, 153, 225, 225, 232, 278]}}, "density_of_states": {"bin_width_cm-1": 20, "percent_of_modes": [4, 7, 9, 14, 10, 7, 0, 1, 5, 13, 14, 7, 8, 1, 0], "percent_imaginary": "<0.1"}, "mean_frequency_cm-1": null, "zero_point_energy_meV_per_atom": null, "vibrational_entropy_J_per_K_mol_atoms": null, "isochoric_heat_capacity_J_per_K_mol_atoms": null}, "ground_state": {"method": "r²SCAN", "program": "our DFT code", "energy_above_hull_meV_per_atom": 0, "magnetic_order": "none"}, "notes_on_the_results": {"notes": ["It isn't settled whether any mode is imaginary. The lowest calculated mode is 3i cm⁻¹ at L. That mode's stiffness is within the calculation's noise of zero. It has 53% of its kinetic energy on Ta, 33% on In and 15% on Se.", "The sums over the modes don't count as values, since they need every mode to be real, which is in doubt. The sums over the zone give a mean frequency of 139 cm⁻¹, a zero-point energy of 25.8 meV per atom, and at 298 K an entropy of 41.2 and a heat capacity of 23.8 J/(K·mol of atoms). The lowest gap in the spectrum runs from 122 to 153 cm⁻¹."]}, "run_times": {"this_property": ["Our DFT code, r²SCAN single point, 2 runs (4 atoms): 16 s (1,800 k-points) and 33 s (4,608 k-points) on 4 vCPUs (AMD EPYC).", "Our DFT code, r²SCAN single point, 39 runs: from 19 s (4 atoms, 1,800 k-points) to 2.6 min (24 atoms, 300 k-points) on 16 vCPUs, summing to 48 min.", "phonopy, phonon spectrum and thermal properties from given force constants (4 atoms): 2 s on 4 vCPUs (AMD EPYC).", "phonopy, phonon density of states from given force constants (4 atoms): 1 s on 4 vCPUs (AMD EPYC).", "phonopy, phonon dispersion from given force constants (4 atoms): 2 s on 4 vCPUs (AMD EPYC).", "Together these used 13 vCPU-hours."]}}